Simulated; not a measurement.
{"subject": "Segregation of As in place of Si to the (103)[010] symmetric tilt boundary of WSi2 (C11b)", "series": ["Guests in place of Si at the (103)[010] symmetric tilt boundary of WSi2 (C11b), in which the guest changes", "As in place of Si at the grain boundaries of WSi2 (C11b), in which the boundary changes"], "method": "Plane-wave PAW r²SCAN, at a cutoff of 390 eV, with no spin–orbit coupling, zero-point energy or entropy. The periodic cell has 210 sites and one guest for every 1.00 nm² of the boundary, 10.1 Å from its images. Its size is fixed, and its second boundary, whose atoms are held, is 14.2 Å away. The learned potential PET-MAD proposed forms at the boundary from 36 starts. r²SCAN relaxed 4 of those forms, mostly the likeliest to be lowest. The perfect crystal, in a cell of 81 sites, was searched likewise. Throughout, the perfect crystal included, the guest replaces one Si atom. It may prefer another sort of site, which isn't compared here. A guest beside a vacancy wasn't tried, and a large one may lie lower there. Relaxations ran to 0.015 eV/Å, looser than the program's default, on 4 k-points with a Gaussian smearing of 0.25 eV. Each energy is a single point on 19 k-points, at a smearing of 0.15 eV, with a search for lower electronic states, extrapolated to no smearing. In those the program solves a few k-points and interpolates to the rest, which isn't its default, and the search's trials take a coarser mesh. The other cells' meshes are about as dense. The other methods are such single points on r²SCAN's lowest structures, scaled to their own volume of WSi2: PBEsol (330 eV, lengths × 0.9988) and RPBE (330 eV, lengths × 1.011). Neighbours are an element's atoms up to 1.25 times as far as its nearest. A segregation energy is a form's energy less that of the guest's lowest form in the perfect crystal, so a negative one means that the boundary binds it. The perfect crystal's lowest form was also relaxed in r²SCAN in a cell of 432 sites. That changes its lowest energy by -0.05 eV in r²SCAN, -0.02 eV in PBEsol and -0.02 eV in RPBE, and the segregation energies count from there. Whether the guest would dissolve or precipitate isn't tested.", "known_errors": "In our tests on 6 cases in conducting compounds, twice the area moved the lowest segregation energy by 0.03 eV on average (3% of the mean size, and at most 0.05 eV), and the change in the work of separation by 0.02 eV on average (2% of the mean size, and at most 0.03 eV). Harder searches on other potentials found a form over 0.05 eV lower, in the bulk or at the boundary, in 1 of 20 random cases, and on the faces in 1 of 20. The wider cells were of NiAl, RuAl and TiN, the searches were in those, ZrN and TaN, and neither had a silicide or an antisite. In MoSi2 and WSi2 a defect's energy can converge slowly with the cell's size. So a weak binding's sign may differ at a lower coverage. ", "lab_check": "Too few measurements could be compared to pass or fail our segregation energies in conducting compounds. Against the only one, a loosely measured free energy in NiAl, r²SCAN bound the guest too strongly, by 438% of the measured size.", "clean_boundary": {"method": "r²SCAN", "crystal": "C11b", "disorientation_deg": 78.16, "energy_J_m2": 0.89, "excess_volume_A": 0.03, "work_of_separation_J_m2": 4.23, "roomiest_hole_radius_A": 1.75, "roomiest_hole_radius_in_the_bulk_A": 1.74, "repeat_in_coincidence_cells": 1, "found_by": "A search of 1,704 trials on interatomic potentials, ranked by the learned PET-MAD, varied the grains' slide, the boundary's number of atoms and its repeat, at the crystal's composition. r²SCAN relaxed the lowest candidates, and this is the lowest of those that ended soundly, or the simplest that ties with it."}, "in_the_perfect_crystal": [{"form": "in place of Si", "r²SCAN": {"site_without_the_guest": {"neighbours": "9 Si at a mean 2.88 Å and 5 W at a mean 2.61 Å", "Voronoi_volume_A3": 13.4}, "guest_to_neighbours_A": {"W": [2.61, 2.61, 2.61, 2.61, 2.62], "Si": [2.64, 2.68, 2.68, 2.68, 2.69, 3.22, 3.22, 3.23, 3.23]}, "guest_Voronoi_volume_A3": 13.9, "largest_move_of_the_host_A": 0.06, "guest_Bader_charge_e": -0.55}}], "at_the_boundary": [{"form": "in place of Si, on the plane", "such_places_per_nm2": 5.02, "r²SCAN": {"site_without_the_guest": {"neighbours": "4 W at a mean 2.62 Å and 10 Si at a mean 2.86 Å", "Voronoi_volume_A3": 13.6}, "guest_to_neighbours_A": {"W": [2.61, 2.61, 2.65, 2.65], "Si": [2.69, 2.69, 2.69, 2.69, 2.7, 2.7, 3.21, 3.21, 3.22, 3.22]}, "guest_Voronoi_volume_A3": 14.1, "largest_move_of_the_host_A": 0.07, "guest_Bader_charge_e": -0.58, "segregation_energy_eV": -0.26}}, {"form": "in place of Si, 2.0 Å from the plane", "such_places_per_nm2": 10.05, "r²SCAN": {"site_without_the_guest": {"neighbours": "9 Si at a mean 2.89 Å and 5 W at a mean 2.62 Å", "Voronoi_volume_A3": 13.5}, "guest_to_neighbours_A": {"W": [2.61, 2.61, 2.62, 2.62, 2.64], "Si": [2.65, 2.68, 2.68, 2.69, 2.69, 3.22, 3.22, 3.22, 3.24]}, "guest_Voronoi_volume_A3": 13.9, "largest_move_of_the_host_A": 0.07, "guest_Bader_charge_e": -0.52, "segregation_energy_eV": -0.03}}, {"form": "in place of Si, on the plane", "such_places_per_nm2": 5.02, "r²SCAN": {"site_without_the_guest": {"neighbours": "6 Si at a mean 2.82 Å and 6 W at a mean 2.62 Å", "Voronoi_volume_A3": 13.5}, "guest_to_neighbours_A": {"W": [2.59, 2.59, 2.7, 2.7, 2.7, 2.7], "Si": [2.65, 2.65, 2.65, 2.66, 3.2, 3.2, 3.21, 3.21]}, "guest_Voronoi_volume_A3": 14.0, "largest_move_of_the_host_A": 0.08, "guest_Bader_charge_e": -0.51, "segregation_energy_eV": -0.02}}, {"form": "in place of Si, 2.0 Å from the plane", "such_places_per_nm2": 10.05, "r²SCAN": {"site_without_the_guest": {"neighbours": "9 Si at a mean 2.88 Å and 5 W at a mean 2.61 Å", "Voronoi_volume_A3": 13.5}, "guest_to_neighbours_A": {"W": [2.62, 2.62, 2.62, 2.62, 2.63], "Si": [2.66, 2.68, 2.68, 2.69, 2.69, 3.22, 3.22, 3.22, 3.22]}, "guest_Voronoi_volume_A3": 13.9, "largest_move_of_the_host_A": 0.09, "guest_Bader_charge_e": -0.54, "segregation_energy_eV": -0.02}}], "lowest_form": {"segregation_energy_eV": {"r²SCAN": -0.26, "PBEsol": -0.29, "RPBE": -0.33}, "agreement": "The methods agree on the sign. In r²SCAN, PBEsol and RPBE the boundary binds the guest. They span 0.07 eV, or 21% of the largest."}, "cohesion": {"method": "The cell is parted at the weakest cut that was found for the clean boundary (others may be as weak) by 13 Å of vacuum, with a dipole correction, and relaxed. The change in the work of separation is the guest's energy on the faces less that in its lowest form at the boundary (Rice and Wang's measure), so a positive one strengthens it and a negative one embrittles it. This is ideal brittle parting, with no plasticity, and it matters only as far as the guest gathers there. r²SCAN relaxed 3 of the potential's forms on the faces.", "lab_check": "Too few measurements could be compared to pass or fail our changes to cohesion in conducting compounds. r²SCAN had the right sign for 0 of 2 guests that mechanical tests find to strengthen NiAl's boundaries, or for 2 of 2 with the guest left where the cut finds it. No other compound was checked.", "with_the_guest_in_its_lowest_form_on_or_just_under_either_face": {"form": "1.7 Å beyond the outermost plane of a face that ends in Si and W, with one Si site left empty 2.1 Å away", "r²SCAN": {"site_without_the_guest": {"neighbours": "4 W at a mean 2.62 Å and 5 Si at a mean 2.90 Å"}, "guest_off_that_site_A": 2.12, "guest_to_neighbours_A": {"W": [2.45, 2.45], "Si": [3.3, 3.65, 3.82, 3.82]}, "largest_move_of_the_host_A": 0.18, "guest_Bader_charge_e": -0.53, "change_in_work_function_eV": 0.19, "segregation_energy_eV": -1.73}, "change_in_work_of_separation_eV_per_guest": {"r²SCAN": -1.47, "PBEsol": -1.02, "RPBE": -1.3}, "at_this_coverage": {"r²SCAN": {"J_m2": -0.24, "percent_of_the_clean_work": -5.6}}, "agreement": "The methods agree on the sign. In r²SCAN, PBEsol and RPBE it lowers the work of separation of the boundary. They span 0.45 eV, or 31% of the largest.", "on_another_form": "In PBEsol the change is that of another of r²SCAN's forms there, which lies lower in that method."}, "with_the_guest_left_where_that_cut_finds_it": {"form": "in place of Si, 0.2 Å beyond the outermost plane of a face that ends in Si and W", "r²SCAN": {"site_without_the_guest": {"neighbours": "3 W at a mean 2.55 Å and 5 Si at a mean 2.74 Å"}, "guest_to_neighbours_A": {"W": [2.59, 2.6, 2.8], "Si": [2.74, 2.75, 2.78, 2.79, 3.28, 3.28, 3.31]}, "largest_move_of_the_host_A": 0.06, "guest_Bader_charge_e": -0.5, "change_in_work_function_eV": -0.02, "segregation_energy_eV": -1.4}, "change_in_work_of_separation_eV_per_guest": {"r²SCAN": -1.14, "PBEsol": -1.02, "RPBE": -1.05}, "at_this_coverage": {"r²SCAN": {"J_m2": -0.18, "percent_of_the_clean_work": -4.3}}, "agreement": "The methods agree on the sign. In r²SCAN, PBEsol and RPBE it lowers the work of this parting, which isn't the easiest. They span 0.12 eV, or 11% of the largest."}}, "structure": {"about": "The lowest form at the boundary, relaxed in r²SCAN, in Å, from the guest outwards. The boundary is normal to z.", "cell": [[8.029, -6.199, 0.0], [8.029, 6.199, 0.0], [0.0, 0.0, 28.349]], "atoms": "As 0.00 0.00 0.00; W -1.61 2.06 0.00; W 1.61 2.06 0.00; W 0.00 -1.65 -2.07; W 0.00 -1.65 2.07; Si -1.65 0.42 2.08; Si 1.65 0.42 2.08; Si 1.65 0.42 -2.08; Si -1.65 0.42 -2.08; Si 1.64 -2.14 0.00; Si -1.64 -2.14 0.00; Si -3.21 0.00 0.00; Si 3.21 0.00 0.00; Si 0.00 2.49 -2.04; Si 0.00 2.49 2.04; Si 0.00 4.09 0.00; W 0.00 -4.13 0.00; W 0.00 0.83 4.06; W 0.00 0.83 -4.06; W -3.21 -1.65 2.05; W -3.21 -1.65 -2.05; W 3.21 -1.65 2.05; W 3.21 -1.65 -2.06; Si -1.60 -3.71 2.04; Si -1.60 -3.71 -2.04; Si 1.60 -3.71 2.04; Si 1.60 -3.71 -2.04; Si -1.60 -1.23 4.06; Si 1.60 -1.23 4.06; Si -1.60 -1.23 -4.06; Si 1.60 -1.23 -4.06; Si -3.22 2.49 2.03; Si 3.22 2.49 -2.03; Si -3.22 2.49 -2.03; Si 3.22 2.49 2.03; W -4.81 2.06 0.00; W 4.81 2.06 0.00; W -1.61 4.55 2.05; W 1.61 4.55 -2.05; W -1.61 4.55 -2.05; W 1.61 4.55 2.05; Si 0.00 -3.31 -4.07; Si 0.00 -3.31 4.07; Si 4.82 0.40 -2.03; Si -4.82 0.40 2.03; Si -4.82 0.40 -2.03; Si 4.82 0.40 2.03; Si -1.61 2.89 4.07; Si 1.61 2.89 4.07; Si 1.61 2.89 -4.07; Si -1.61 2.89 -4.07; W -3.22 0.83 4.07; Si 4.81 -2.11 0.00; W -3.22 0.83 -4.07; W 3.22 0.83 4.07; W 3.22 0.83 -4.07; Si -4.81 -2.11 0.00; Si 0.00 -5.80 -2.03; Si 0.00 -5.80 2.03; Si 0.00 -0.81 6.10; Si 0.00 -0.81 -6.10; Si 3.21 -3.31 -4.07; Si -3.21 -3.31 4.07; Si 3.21 -3.31 4.07; Si -3.21 -3.31 -4.07; Si -1.61 1.27 6.07; Si 1.61 1.27 6.07; Si -1.61 1.27 -6.07; Si 1.61 1.27 -6.07; Si -4.82 -1.22 4.06; Si 4.82 -1.22 -4.06; Si -4.82 -1.22 -4.06; Si 4.82 -1.22 4.06; Si 0.00 4.98 4.06; Si 0.00 4.98 -4.06; Si -6.42 0.01 0.00; Si 6.42 0.01 0.00; W -1.61 -2.87 6.09; W 1.61 -2.87 6.09; W -1.61 -2.87 -6.09; W 1.61 -2.87 -6.09; W 0.00 3.33 6.08; W 0.00 3.33 -6.08; Si -3.21 -0.81 6.09; Si -3.21 -0.81 -6.09; Si 3.21 -0.81 -6.09; Si 3.21 -0.81 6.09; W -3.21 3.33 6.08; W -3.21 3.33 -6.08; W 3.21 3.33 -6.08; W 3.21 3.33 6.08; W -6.42 0.83 4.06; W -6.42 0.83 -4.06; W 6.42 0.83 -4.06; W 6.42 0.83 4.06; Si 0.00 -4.93 6.07; Si 0.00 -4.93 -6.07; Si -4.82 1.27 6.08; Si -4.82 1.27 -6.08; Si 4.82 1.27 6.08; Si 4.82 1.27 -6.08; W -1.61 -0.38 8.10; W 1.61 -0.38 8.10; W 1.61 -0.38 -8.10; W -1.61 -0.38 -8.10; Si 0.00 1.68 8.12; Si 0.00 1.68 -8.12; Si 0.00 -2.44 8.10; Si 0.00 -2.44 -8.10; Si -3.21 1.68 8.12; Si 3.21 1.68 8.12; Si -3.21 1.68 -8.12; Si 3.21 1.68 -8.12; Si -6.42 -0.81 6.09; Si -6.42 -0.81 -6.09; Si 6.42 -0.81 -6.09; Si 6.42 -0.81 6.09; Si -3.21 -2.44 8.10; Si 3.21 -2.44 8.10; Si -3.21 -2.44 -8.10; Si 3.21 -2.44 -8.10; Si -1.61 3.76 8.10; Si 1.61 3.76 8.10; Si -1.61 3.76 -8.10; Si 1.61 3.76 -8.10; Si -1.60 -4.52 8.12; Si 1.61 -4.52 8.12; Si -1.60 -4.52 -8.12; Si 1.61 -4.52 -8.12; W -4.82 -0.38 8.10; W 4.82 -0.38 8.10; W -4.82 -0.38 -8.10; W 4.82 -0.38 -8.10; W 0.00 5.82 8.10; W 0.00 5.82 -8.10; Si 0.00 0.05 10.12; Si 0.00 0.05 -10.12; Si -1.61 -2.03 10.13; Si 1.61 -2.03 10.13; Si -1.61 -2.03 -10.13; Si 1.61 -2.03 -10.13; W -1.61 2.11 10.12; W 1.61 2.11 10.12; W 1.61 2.11 -10.13; W -1.61 2.11 -10.13; Si -3.21 0.05 10.12; Si 3.21 0.05 10.12; Si -3.21 0.05 -10.12; Si 3.21 0.05 -10.12; W 0.00 -4.09 10.13; W 0.00 -4.09 -10.13; Si 0.00 4.17 10.13; Si 0.00 4.17 -10.13; Si -4.82 -2.03 10.13; Si 4.82 -2.03 10.13; Si -4.82 -2.03 -10.13; Si 4.82 -2.03 -10.13; W -4.82 2.11 10.13; W -4.82 2.11 -10.13; W 4.82 2.11 10.13; W 4.82 2.11 -10.13; Si -6.42 0.05 10.12; Si -6.42 0.05 -10.12; Si 6.42 0.05 10.12; Si 6.42 0.05 -10.12; W 0.00 -1.60 12.13; W 0.00 -1.60 -12.13; Si -1.61 0.46 12.15; Si 1.61 0.46 12.15; Si 1.61 0.46 -12.15; Si -1.61 0.46 -12.15; Si 0.00 2.54 12.15; Si 0.00 2.54 -12.15; W -3.21 -1.60 12.13; W 3.21 -1.60 12.13; W 3.21 -1.60 -12.13; W -3.21 -1.60 -12.13; Si -1.61 -3.66 12.15; Si 1.61 -3.66 12.15; Si 1.61 -3.66 -12.15; Si -1.61 -3.66 -12.15; Si -3.21 2.54 12.15; Si 3.21 2.54 12.15; Si -3.21 2.54 -12.15; Si 3.21 2.54 -12.15; W -1.61 4.60 12.13; W 1.61 4.60 -12.13; W 1.61 4.60 12.13; W -1.61 4.60 -12.13; Si -4.82 0.46 12.15; Si 4.82 0.46 12.15; Si -4.82 0.46 -12.15; Si 4.82 0.46 -12.15; Si 0.00 -5.74 12.15; Si 0.00 -5.74 -12.15; W 0.00 0.88 14.17; Si -1.61 -1.14 14.17; Si 1.61 -1.14 14.17; Si 0.00 -3.27 14.17; W -3.21 0.88 14.17; W 3.21 0.88 14.17; Si -1.61 2.93 14.17; Si 1.61 2.93 14.17; Si -3.21 -3.27 14.17; Si 3.21 -3.27 14.17; Si -4.82 -1.14 14.17; Si 4.82 -1.14 14.17; Si 0.00 5.06 14.17; W -6.42 0.88 14.17; W 6.42 0.88 14.17"}, "run_times": ["relaxations with the learned potential PET-MAD, which propose the guest's sites, 3 runs (81 to 210 atoms): 41 to 177 s each on 16 vCPUs (AMD EPYC, Intel Xeon).", "r²SCAN relaxation, 14 runs (81 to 210 atoms): 53 to 1,888 s each on 8 vCPUs (AMD EPYC, Intel Xeon).", "r²SCAN single point, with a search for lower electronic states, in the DFT code, 4 runs (81 atoms): 210 to 336 s each on 8 vCPUs (AMD EPYC, Intel Xeon).", "PBEsol stresses of the perfect crystal, for its lattice, in the DFT code (3 atoms): 22 s on 16 vCPUs (AMD EPYC).", "PBEsol single point, with a search for lower electronic states, in the DFT code, 4 runs (81 atoms): 87 to 161 s each on 8 vCPUs (AMD EPYC).", "RPBE stresses of the perfect crystal, for its lattice, in the DFT code (3 atoms): 25 s on 16 vCPUs (AMD EPYC).", "RPBE single point, with a search for lower electronic states, in the DFT code, 4 runs (81 atoms): 103 to 179 s each on 8 vCPUs (AMD EPYC, Intel Xeon).", "r²SCAN single point, with a search for lower electronic states, in the DFT code, 5 runs (210 atoms): 763 to 3,396 s each on 16 vCPUs (AMD EPYC, Intel Xeon).", "PBEsol single point, with a search for lower electronic states, in the DFT code, 2 runs (210 atoms): 393 to 539 s each on 16 vCPUs (AMD EPYC, Intel Xeon).", "RPBE single point, with a search for lower electronic states, in the DFT code, 2 runs (210 atoms): 549 to 633 s each on 16 vCPUs (AMD EPYC, Intel Xeon).", "r²SCAN single point, with a search for lower electronic states, in the DFT code (210 atoms): 51 s on one H200.", "r²SCAN single point, with a search for lower electronic states, in the DFT code, 5 runs (210 to 432 atoms): 49 to 60 s each on one H100.", "PBEsol single point, with a search for lower electronic states, in the DFT code, 5 runs (210 to 432 atoms): 25 to 38 s each on one H100.", "RPBE single point, with a search for lower electronic states, in the DFT code, 5 runs (210 to 432 atoms): 24 to 31 s each on one H100.", "r²SCAN relaxation (432 atoms): 15 s on one H100."]}